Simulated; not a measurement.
{"material": "amorphous SiO₂/largely crystalline HfO₂ with an oxide layer of Ac, at 3.6×10¹⁴ cations/cm²", "family": "thinner and thicker dipole layers between amorphous silica and largely crystalline hafnia", "design": {"dopant": "Ac", "codopant": null, "share": 50, "cations": 4}, "added_cations_1e14_per_cm2": {"Ac": 3.63}, "method": "Learned potentials made this structure. NEP89 quenched the two films, and PET-MAD relaxed them, and then, with every mass set to 25 u, melted the middle of the stack at 5000 K, held it at 3200 K for 4.5 ps, cooled it to 1400 K in 9 ps and then to 100 K, and relaxed it. r²SCAN at 500 eV (PAW, Γ point, dipole correction) then relaxed it for up to 12 steps, towards 0.12 eV/Å. Atoms tagged 0 stayed where the potentials put them, and those tagged 2 moved as one body. The undoped stacks' and crystalline oxides' values were calculated beforehand in the DFT code, with the same PAW files. A threshold shift is the vacuum step of a blank, which is the same stack with a layer of HfO₂, less this stack's. The blank's layer has as many cations as this one. What HSE06 adds to the blank is taken from a blank with eight. No cell was tested for whether bonds still join the silica to the hafnia.", "check_against_measurements": "At this dose the method failed its check. With La, Al and Y, mean shifts from the blank were 0.165 V off, where predicting no shift gives 0.166, though the three came out in the measured order. From the stack with no layer, which wasn't the check's zero, they were 0.05 V off. The measured values were interpolated or scaled from other doses, and the other elements and quantities are unchecked at this one. No measured shift was compared for Ac.", "limits": "There is no silicon channel, gate metal or fixed charge, and the layer was put at the interface by hand. The potentials have no explicit long-range electrostatics. PET-MAD's energies favour large dipoles more than r²SCAN's do, so it probably exaggerates differences between layers. The slab's free faces can set its gap. The melt's height is fixed by an assumed volume for each oxide, which the added thickness mostly repeats.", "note": "This is one small glass. Its step scatters from glass to glass by 0.6 to 1.2 V, depending on the layer, so only the mean of many is a prediction. A state's shares are as the DFT code divides it among the atoms, and another division would give other shares.", "zero_of_the_shifts": "The blank only adds HfO₂ to HfO₂, which should shift nothing, yet its vacuum step lies 0.21 ± 0.05 V from that of the stack with no layer, for an unknown cause. So the zero of these shifts is unsure by about that much, and those from the blank were mostly more negative than the measured ones.", "threshold_shift_of_all_cells_V": {"mean": -0.321, "standard_error": 0.074, "cells": 128, "mean_from_the_stack_with_no_layer": -0.108}, "r2SCAN": {"vacuum_step_hafnia_less_silica_eV": -0.157, "slab_gap_eV": 3.549, "highest_filled_state_shares": {"O": 0.95, "Si": 0.0, "Hf": 0.04, "Ac": 0.0}, "lowest_empty_state_shares": {"O": 0.55, "Si": 0.43, "Hf": 0.01, "Ac": 0.01}, "threshold_shift_V": -1.254, "largest_force_left_eV_per_angstrom": 0.348, "dopants": {"Ac": {"effective_coordination_number": 5.64, "oxygen_bond_angstrom": 2.545, "share_of_its_oxygens_on_Si": 0.44, "share_of_its_oxygens_on_Hf": 0.72}}, "Si_O_Si_bridges": 44, "oxygens_on_one_Si": 8, "O_O_bonds": 0}, "structure_from_the_learned_potentials": {"cell_angstrom": [10.5, 10.5, 29.0], "elements": "O Si O Si O O Si Si O Si O Si O O O O Si O O O O Si Si O O O Si O O O O O Si O O O O Si O O O O Si O O Si Si Si O O O Si O O Si O O O O O O Si Si O O O O O Si Si Si Si O Hf O O Hf O O O Hf Hf O O O Hf O Hf O Hf O O Hf O O O O Hf O O O O O Hf Hf O O Hf Hf O O Hf Hf O Hf O O Hf O O O O O O O O Hf O Hf O Hf O O O O O O Hf O O O Hf Hf Hf O O Ac O Ac O O Ac O Ac", "tags": "0011100001111100010101111001100101010111011010111111001101100000000000111122222221121211112122221211111121212222222221211112222111221212111121111111111111", "positions_angstrom": [[10.264, 2.8, 5.775], [2.263, 7.018, 7.319], [2.295, 5.924, 11.315], [7.52, 0.679, 12.347], [4.304, 7.502, 10.833], [3.798, 2.827, 8.564], [10.419, 5.594, 7.815], [8.931, 3.667, 6.283], [3.517, 6.931, 6.316], [5.222, 6.968, 12.076], [5.766, 2.166, 9.965], [4.837, 3.529, 9.738], [8.59, 4.643, 12.351], [6.309, 0.164, 13.32], [2.628, 7.058, 8.9], [5.298, 7.05, 8.14], [6.586, 6.3, 8.732], [5.286, 8.336, 12.978], [7.691, 7.498, 8.797], [9.123, 6.582, 10.895], [1.378, 5.684, 7.136], [10.4, 0.858, 12.75], [4.935, 9.929, 12.714], [9.05, 2.719, 10.315], [0.634, 0.207, 11.449], [4.754, 1.205, 6.623], [3.985, 2.627, 6.96], [7.264, 0.197, 10.818], [0.733, 0.511, 14.093], [5.816, 10.239, 8.593], [1.142, 0.468, 6.405], [8.306, 9.399, 17.739], [9.658, 3.0, 8.845], [3.699, 10.28, 13.654], [2.437, 2.69, 6.411], [3.828, 3.723, 10.995], [10.167, 6.987, 8.591], [8.288, 6.256, 12.236], [5.677, 5.007, 9.752], [4.78, 10.408, 11.148], [7.506, 3.908, 5.497], [2.424, 4.083, 13.229], [5.852, 0.534, 10.044], [3.308, 9.922, 7.715], [0.319, 5.921, 15.597], [5.055, 7.336, 6.553], [0.654, 9.54, 10.313], [9.115, 7.556, 9.64], [6.743, 6.562, 11.748], [10.159, 2.455, 12.621], [9.628, 8.985, 10.177], [9.51, 5.563, 16.452], [1.452, 8.335, 6.811], [1.031, 9.946, 8.811], [2.745, 7.224, 10.467], [1.735, 8.452, 10.958], [5.306, 8.948, 6.329], [8.23, 5.086, 15.546], [8.651, 7.172, 13.478], [5.923, 6.235, 5.687], [10.247, 4.506, 8.997], [1.723, 9.815, 7.39], [6.281, 4.722, 6.258], [6.855, 5.044, 7.748], [4.933, 3.802, 6.33], [8.547, 2.899, 7.666], [9.44, 5.187, 6.593], [0.447, 2.175, 8.26], [0.943, 2.064, 6.69], [4.836, 10.209, 7.287], [3.231, 4.778, 12.074], [8.857, 3.136, 11.886], [6.059, 4.856, 17.823], [9.047, 0.814, 18.762], [0.61, 6.402, 23.439], [0.605, 8.844, 23.501], [9.359, 2.456, 23.078], [2.356, 6.451, 21.481], [4.105, 6.401, 23.438], [2.357, 1.203, 21.497], [2.356, 7.697, 23.07], [4.327, 7.81, 16.415], [7.866, 2.471, 19.259], [9.356, 9.176, 21.688], [5.254, 7.629, 18.234], [5.858, 2.456, 23.078], [1.811, 0.473, 17.916], [5.809, 1.695, 19.442], [7.574, 2.29, 12.42], [2.203, 5.978, 19.272], [5.853, 6.455, 21.48], [0.681, 7.434, 19.009], [0.609, 5.038, 21.962], [2.356, 3.921, 21.681], [7.607, 8.844, 23.503], [0.607, 3.6, 23.497], [9.463, 1.219, 16.808], [9.356, 7.699, 23.071], [4.985, 3.39, 15.456], [4.113, 5.457, 19.858], [4.811, 10.35, 19.569], [5.778, 9.292, 16.334], [7.308, 7.8, 19.586], [9.33, 3.91, 19.376], [4.107, 10.29, 21.979], [0.11, 2.248, 19.162], [9.359, 6.451, 21.484], [9.202, 8.044, 19.043], [7.608, 10.292, 21.981], [5.858, 3.926, 21.684], [7.608, 1.158, 23.456], [2.357, 2.453, 23.079], [0.607, 10.29, 21.979], [9.36, 3.922, 21.679], [7.61, 5.038, 21.96], [0.61, 1.156, 23.455], [4.105, 8.842, 23.499], [0.673, 0.794, 16.134], [4.108, 1.156, 23.454], [4.473, 5.688, 12.716], [4.037, 2.358, 18.789], [8.972, 6.926, 17.271], [2.249, 4.434, 17.992], [5.858, 9.18, 21.691], [7.61, 3.6, 23.493], [5.857, 1.207, 21.497], [5.856, 7.698, 23.07], [0.45, 9.206, 16.258], [6.287, 9.39, 18.522], [7.49, 10.494, 19.877], [4.106, 5.037, 21.962], [2.356, 9.176, 21.688], [7.735, 5.114, 19.881], [9.358, 1.202, 21.498], [3.154, 6.955, 14.991], [7.605, 6.403, 23.434], [10.383, 9.779, 19.242], [2.081, 2.498, 18.489], [0.562, 4.931, 19.921], [2.799, 7.307, 17.779], [4.106, 3.599, 23.495], [6.3, 4.792, 15.952], [1.553, 8.96, 17.894], [6.006, 6.132, 19.371], [3.031, 9.411, 16.211], [8.935, 0.109, 12.922], [2.384, 4.685, 15.462], [9.729, 4.39, 17.529], [4.531, 1.072, 16.012], [1.999, 2.344, 16.363], [5.851, 6.672, 15.543], [1.86, 8.597, 14.122], [6.275, 0.935, 17.677], [7.865, 8.26, 15.436]]}, "structure_after_r2SCAN": {"cell_angstrom": [10.5, 10.5, 29.0], "elements": "O Si O Si O O Si Si O Si O Si O O O O Si O O O O Si Si O O O Si O O O O O Si O O O O Si O O O O Si O O Si Si Si O O O Si O O Si O O O O O O Si Si O O O O O Si Si Si Si O Hf O O Hf O O O Hf Hf O O O Hf O Hf O Hf O O Hf O O O O Hf O O O O O Hf Hf O O Hf Hf O O Hf Hf O Hf O O Hf O O O O O O O O Hf O Hf O Hf O O O O O O Hf O O O Hf Hf Hf O O Ac O Ac O O Ac O Ac", "tags": "0011100001111100010101111001100101010111011010111111001101100000000000111122222221121211112122221211111121212222222221211112222111221212111121111111111111", "positions_angstrom": [[10.264, 2.8, 5.775], [2.263, 7.018, 7.319], [2.227, 5.905, 11.276], [7.436, 0.654, 12.325], [4.298, 7.421, 10.867], [3.798, 2.827, 8.564], [10.419, 5.594, 7.815], [8.931, 3.667, 6.283], [3.517, 6.931, 6.316], [5.197, 6.857, 12.13], [5.73, 2.151, 9.979], [4.828, 3.523, 9.752], [8.719, 4.571, 12.396], [6.194, 0.151, 13.249], [2.628, 7.058, 8.9], [5.298, 7.05, 8.14], [6.586, 6.3, 8.732], [5.4, 8.272, 12.934], [7.691, 7.498, 8.797], [9.008, 6.451, 10.811], [1.378, 5.684, 7.136], [10.328, 0.703, 12.716], [4.856, 9.821, 12.647], [9.091, 2.695, 10.326], [0.571, 0.219, 11.362], [4.754, 1.205, 6.623], [3.985, 2.627, 6.96], [7.226, 0.192, 10.784], [0.589, 0.146, 14.015], [5.816, 10.239, 8.593], [1.142, 0.468, 6.405], [7.752, 9.105, 17.543], [9.658, 3.0, 8.845], [3.587, 10.075, 13.532], [2.437, 2.69, 6.411], [3.784, 3.723, 10.954], [10.167, 6.987, 8.591], [8.325, 6.153, 12.251], [5.683, 5.006, 9.744], [4.734, 10.319, 11.075], [7.506, 3.908, 5.497], [2.207, 3.986, 13.059], [5.81, 0.515, 10.044], [3.308, 9.922, 7.715], [-0.117, 5.75, 15.428], [5.055, 7.336, 6.553], [0.646, 9.513, 10.301], [9.101, 7.518, 9.644], [6.729, 6.361, 11.953], [10.127, 2.312, 12.693], [9.629, 8.92, 10.208], [9.018, 5.38, 16.218], [1.452, 8.335, 6.811], [1.031, 9.946, 8.811], [2.733, 7.206, 10.477], [1.702, 8.416, 10.934], [5.306, 8.948, 6.329], [7.736, 5.222, 15.2], [8.87, 7.188, 13.346], [5.923, 6.235, 5.687], [10.247, 4.506, 8.997], [1.723, 9.815, 7.39], [6.281, 4.722, 6.258], [6.855, 5.044, 7.748], [4.933, 3.802, 6.33], [8.547, 2.899, 7.666], [9.44, 5.187, 6.593], [0.447, 2.175, 8.26], [0.943, 2.064, 6.69], [4.836, 10.209, 7.287], [3.126, 4.732, 12.041], [8.889, 3.057, 11.918], [5.582, 4.643, 17.476], [8.5, 0.516, 18.498], [0.017, 6.079, 23.144], [0.012, 8.521, 23.205], [8.766, 2.133, 22.782], [1.763, 6.128, 21.185], [3.512, 6.078, 23.142], [1.764, 0.881, 21.201], [1.763, 7.374, 22.774], [3.727, 7.578, 16.152], [7.323, 2.174, 18.962], [8.763, 8.853, 21.392], [4.619, 7.362, 17.997], [5.266, 2.133, 22.783], [1.31, 0.121, 17.881], [5.292, 1.414, 19.195], [7.551, 2.266, 12.411], [1.632, 5.654, 19.016], [5.26, 6.132, 21.184], [0.168, 7.184, 18.937], [0.016, 4.716, 21.667], [1.764, 3.599, 21.386], [7.014, 8.521, 23.207], [0.014, 3.278, 23.201], [9.061, 0.89, 16.558], [8.764, 7.377, 22.775], [4.457, 3.237, 15.183], [3.547, 5.162, 19.572], [4.217, 10.045, 19.313], [5.222, 9.014, 16.124], [6.716, 7.504, 19.33], [8.755, 3.634, 19.025], [3.514, 9.968, 21.683], [-0.465, 1.981, 18.916], [8.766, 6.129, 21.188], [8.657, 7.769, 18.934], [7.015, 9.969, 21.685], [5.265, 3.604, 21.388], [7.015, 0.836, 23.16], [1.764, 2.131, 22.783], [0.014, 9.968, 21.684], [8.768, 3.599, 21.384], [7.017, 4.715, 21.664], [0.017, 0.834, 23.16], [3.512, 8.519, 23.203], [0.311, 0.418, 16.025], [3.515, 0.833, 23.158], [4.391, 5.586, 12.71], [3.524, 2.174, 18.788], [8.547, 6.645, 17.181], [1.65, 4.045, 17.834], [5.265, 8.857, 21.396], [7.018, 3.278, 23.198], [5.264, 0.885, 21.201], [5.263, 7.375, 22.774], [-0.146, 8.858, 16.211], [5.691, 9.104, 18.276], [6.91, 10.214, 19.616], [3.514, 4.715, 21.666], [1.763, 8.854, 21.392], [7.145, 4.799, 19.594], [8.765, 0.88, 21.202], [2.621, 6.62, 14.747], [7.012, 6.081, 23.138], [9.809, 9.521, 19.12], [1.589, 2.12, 18.416], [-0.07, 4.662, 19.63], [2.196, 6.928, 17.504], [3.513, 3.276, 23.199], [5.81, 4.607, 15.61], [1.038, 8.631, 17.79], [5.429, 5.854, 19.072], [2.408, 9.125, 16.026], [8.836, 0.008, 12.837], [1.955, 4.304, 15.373], [9.068, 4.059, 17.122], [4.034, 0.786, 15.663], [1.641, 1.942, 16.27], [5.297, 6.458, 15.31], [0.858, 7.884, 14.114], [5.696, 0.645, 17.429], [7.328, 7.986, 15.304]]}, "run_times": ["melt and quench of 2 cells with the learned potential PET-MAD, 64 runs (154 atoms): 1,925 to 4,629 s each on 4 vCPUs (AMD EPYC, Intel Xeon).", "r²SCAN relaxation, 128 runs (154 atoms): 229 to 1,231 s each on 16 vCPUs (AMD EPYC, Intel Xeon).", "HSE06 single point, 4 runs (154 atoms): 626 to 1,275 s each on 16 vCPUs (AMD EPYC)."]}